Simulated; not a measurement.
{"formula": "BaNbF6", "space_group": "C2/m", "property": "infrared spectrum", "method": {"name": "r²SCAN, from the harmonic vibrations at Γ and the Born charges, with those charges from Berry phases, and with the electronic permittivity in HSE06", "program": "dft", "known_error": "In our tests of r²SCAN on 200 measured infrared and Raman lines of 41 crystals, half of the frequencies were within 1.6% and nine in ten within 7%, soft ones worst, but no intensity was compared with a measurement; none of those tests was on a magnet."}, "notes": ["In our tests HSE06's electronic permittivity was 5% below the measured one in MnO, and 7 to 25% below PBEsol+U's in four oxides.", "By symmetry, the optical modes are 5Ag + 4Bg, seen in Raman spectra alone; and 5Au + 7Bu, seen in infrared spectra alone.", "Only a few kinds of bond are examined in naming a mode's motion, so it may also stretch others.", "The lines are at their harmonic, transverse frequencies, and a negative one is imaginary. Stability away from Γ wasn't calculated. Intensities are areas, averaged over directions and for a mole of the formula as it's written. A relative one has the largest as 100, and is null where symmetry forbids the line. Brackets give the direction of the field that is absorbed. Only the main shares of the kinetic energy are given.", "The remaining notes are on the crystal's structure and ground state.", "r²SCAN can choose the wrong magnetic order, or give one to a crystal that really has none."], "caution": "Some of these results are doubtful; see the notes after them.", "values": {"infrared_active_lines": 12, "strongest_line_cm-1": null, "as_calculated_for_the_unstable_structure": {"strongest_line_cm-1": 520, "its_intensity_km_per_mol": 669, "total_intensity_km_per_mol": 2524, "highest_polar_longitudinal_frequency_cm-1": 633, "lines": [{"frequency_cm-1": -49, "symmetry": "Bg", "relative_intensity": null, "raman_active": true, "kinetic_energy": "F 100%", "motion": "turns NbF₆ groups"}, {"frequency_cm-1": 82, "symmetry": "Bu (⊥ b)", "relative_intensity": 25, "raman_active": false, "kinetic_energy": "F 49%, Ba 47%"}, {"frequency_cm-1": 96, "symmetry": "Au (∥ b)", "relative_intensity": 19, "raman_active": false, "kinetic_energy": "Ba 59%, F 30%"}, {"frequency_cm-1": 101, "symmetry": "Bu (⊥ b)", "relative_intensity": 15, "raman_active": false, "kinetic_energy": "Ba 58%, F 25%, Nb 17%"}, {"frequency_cm-1": 110, "symmetry": "Bg", "relative_intensity": null, "raman_active": true, "kinetic_energy": "F 100%", "motion": "turns NbF₆ groups"}, {"frequency_cm-1": 139, "symmetry": "Ag", "relative_intensity": null, "raman_active": true, "kinetic_energy": "F 100%", "motion": "turns NbF₆ groups"}, {"frequency_cm-1": 152, "symmetry": "Au (∥ b)", "relative_intensity": 4, "raman_active": false, "kinetic_energy": "F 82%, Nb 17%", "motion": "bends NbF₆ groups"}, {"frequency_cm-1": 164, "symmetry": "Bu (⊥ b)", "relative_intensity": 2, "raman_active": false, "kinetic_energy": "F 76%", "motion": "bends NbF₆ groups"}, {"frequency_cm-1": 183, "symmetry": "Bu (⊥ b)", "relative_intensity": 10, "raman_active": false, "kinetic_energy": "F 67%, Nb 33%", "motion": "bends NbF₆ groups"}, {"frequency_cm-1": 192, "symmetry": "Au (∥ b)", "relative_intensity": 0, "raman_active": false, "kinetic_energy": "F 98%", "motion": "bends NbF₆ groups"}, {"frequency_cm-1": 208, "symmetry": "Ag", "relative_intensity": null, "raman_active": true, "kinetic_energy": "F 100%", "motion": "bends NbF₆ groups"}, {"frequency_cm-1": 236, "symmetry": "Au (∥ b)", "relative_intensity": 3, "raman_active": false, "kinetic_energy": "F 87%", "motion": "bends NbF₆ groups"}, {"frequency_cm-1": 242, "symmetry": "Bg", "relative_intensity": null, "raman_active": true, "kinetic_energy": "F 100%", "motion": "bends NbF₆ groups"}, {"frequency_cm-1": 250, "symmetry": "Ag", "relative_intensity": null, "raman_active": true, "kinetic_energy": "F 100%", "motion": "bends NbF₆ groups"}, {"frequency_cm-1": 274, "symmetry": "Bu (⊥ b)", "relative_intensity": 10, "raman_active": false, "kinetic_energy": "F 75%, Nb 24%", "motion": "bends NbF₆ groups"}, {"frequency_cm-1": 307, "symmetry": "Bg", "relative_intensity": null, "raman_active": true, "kinetic_energy": "F 100%", "motion": "stretches Nb–F antisymmetrically"}, {"frequency_cm-1": 457, "symmetry": "Ag", "relative_intensity": null, "raman_active": true, "kinetic_energy": "F 100%", "motion": "stretches Nb–F antisymmetrically"}, {"frequency_cm-1": 471, "symmetry": "Bu (⊥ b)", "relative_intensity": 88, "raman_active": false, "kinetic_energy": "F 73%, Nb 27%", "motion": "stretches Nb–F antisymmetrically"}, {"frequency_cm-1": 503, "symmetry": "Bu (⊥ b)", "relative_intensity": 99, "raman_active": false, "kinetic_energy": "F 69%, Nb 31%", "motion": "stretches Nb–F antisymmetrically"}, {"frequency_cm-1": 520, "symmetry": "Au (∥ b)", "relative_intensity": 100, "raman_active": false, "kinetic_energy": "F 71%, Nb 29%", "motion": "stretches Nb–F antisymmetrically"}, {"frequency_cm-1": 608, "symmetry": "Ag", "relative_intensity": null, "raman_active": true, "kinetic_energy": "F 100%", "motion": "stretches Nb–F symmetrically"}]}}, "structure": {"cell": {"a": 6.718, "b": 7.646, "c": 4.822, "beta": 100.92}, "sites": [["Ba", "2a", 0, 0, 0], ["Nb", "2d", 0, 0.5, 0.5], ["F", "4i", 0.2131, 0, 0.5624], ["F", "8j", 0.1041, 0.317, 0.7775]], "relaxed_in": "r²SCAN", "starting_structure": "a calculated one from the Open Quantum Materials Database"}, "ground_state": {"method": "r²SCAN", "program": "dft", "energy_above_hull_meV_per_atom": 39, "magnetic_order": "ferromagnetic", "kind_of_order_is_decided_in_this_method": false}, "notes_on_the_results": {"notes": ["The second strongest line, at 503 cm⁻¹, is 99% as strong as the strongest, so a small error could make them change places. No line or strength counts as a value, since the structure is unstable.", "The Born charges, as means over directions and each element's atoms, are 2.82 for Ba, 4.41 for Nb and −1.20 for F. A line's dipole needn't follow from the mean Born charges, since their principal values run from −2.13 to −0.59 for F.", "An imaginary frequency means that in r²SCAN the crystal would distort along that vibration. Moving the atoms along the vibration at 49i cm⁻¹ would lower the space group to P-1.", "The remaining notes are on the crystal's structure and ground state.", "The magnetic order is undecided, since the lowest states are too close to rank with confidence.", "The gap depends on the order: in r²SCAN and on the same k-points, another state, with opposed spins and no net moment, has a gap that is 0.09 eV wider.", "Without a U, the gap in r²SCAN of a compound with moments on an open d shell can be several times too narrow."]}, "run_times": {"this_property": ["r²SCAN finite-difference Γ-point phonons with their ground state (8 atoms, 360 k-points, spin-polarised): 6.1 min on 16 vCPUs (AMD EPYC).", "r²SCAN single point with Berry-phase polarisation, 15 runs (8 atoms, 8×8×8 k-mesh, spin-polarised): 13 to 33 s each on 16 vCPUs (AMD EPYC), summing to 5.8 min.", "HSE06 single point (8 atoms, 75 k-points, spin-polarised): 31 s on 16 vCPUs (AMD EPYC).", "HSE06 DFPT permittivity and Born charges with their ground state (8 atoms, 75 k-points, further k-points of its own for the field's response, spin-polarised): 2.4 min on 32 vCPUs (AMD EPYC).", "Together these used 4.6 vCPU-hours."]}}